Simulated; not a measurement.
{"material": "amorphous Al₃₈La₃₁Hf₂₄Zr₇ oxide", "nominal_atomic_percent": {"Al": 14.31, "Hf": 9.04, "La": 11.68, "O": 62.34, "Zr": 2.64}, "how_its_cells_were_made": "The learned potential PET-MAD-S 1.6 cooled 6 melts of about 100 atoms (starting temperature 4200 to 4500 K) at 93 to 99 K/ps, with its pressure corrected to DFT's, to 45% of their starting temperature, and then to 300 K in a few ps. VASP, in r²SCAN+rVV10 without spin, then relaxed each glass's atoms and volume at 0 K. Springs kept the hot anions from pairing. So fast a quench leaves more disorder than a real glass has, and the composition may really crystallise or unmix.", "cell": "Number 2 of 6. One cell's values scatter about the glass's.", "atoms_in_the_cell": {"Al": 15, "Hf": 9, "La": 11, "O": 61, "Zr": 2}, "structure": {"method": "A learned potential's quench, last relaxed in r²SCAN+rVV10 by our DFT code.", "cubic_cell_side_angstrom": 10.741, "positions_angstrom": {"Al": [[8.11, 8.62, 5.26], [3.62, 0.66, 4.01], [5.44, 7.02, 4.79], [1.42, 7.91, 0.91], [10.74, 7.87, 5.83], [5.72, 1.93, 10.18], [1.18, 5.92, 4.06], [6.66, 4.59, 2.82], [6.33, 9.88, 10.71], [0.98, 9.42, 8.63], [4.57, 3.24, 1.74], [9.1, 2.61, 4.36], [5.74, 10.49, 6.31], [2.9, 8.43, 3.72], [10.56, 3.22, 10.12]], "Hf": [[2.43, 6.77, 6.73], [1.05, 3.87, 6.88], [6.42, 2.45, 5.1], [4.18, 9.5, 8.55], [4.33, 2.07, 7.58], [10.31, 10.27, 3.22], [8.33, 2.05, 1.29], [0.96, 2.59, 3.33], [2.09, 5.05, 1.38]], "La": [[7.25, 4.86, 10.2], [9.51, 9.85, 10.63], [4.01, 5.49, 9.34], [9.14, 6.97, 2.22], [8.53, 1.42, 8.04], [8.77, 5.37, 5.97], [10.56, 6.19, 9.35], [2.88, 0.32, 0.72], [4.9, 7.3, 1.47], [6.6, 10.35, 3.04], [1.4, 0.27, 6.14]], "O": [[2.66, 10.01, 4.46], [4.96, 0.73, 9.12], [8.27, 2.66, 6.04], [5.27, 3.27, 3.42], [9.79, 1.7, 10.57], [0.26, 6.13, 6.83], [4.27, 0.35, 2.44], [4.36, 4.87, 0.97], [10.38, 10.53, 8.36], [1.17, 8.5, 7.16], [2.47, 1.9, 4.59], [0.03, 8.89, 1.79], [6.68, 3.38, 1.43], [8.63, 8.88, 3.58], [0.46, 6.42, 1.11], [10.58, 3.56, 5.24], [8.88, 0.19, 1.92], [6.26, 1.39, 6.96], [8.85, 7.58, 10.0], [1.78, 7.51, 4.88], [9.43, 4.5, 10.62], [6.82, 8.77, 1.25], [3.97, 0.02, 6.87], [5.87, 9.02, 7.42], [7.73, 4.2, 4.17], [9.06, 8.04, 6.64], [7.4, 2.49, 9.76], [2.39, 10.35, 8.99], [10.43, 3.41, 8.31], [10.68, 9.46, 5.02], [4.28, 2.15, 0.45], [1.36, 3.84, 10.67], [7.5, 9.79, 9.36], [2.2, 5.18, 8.01], [5.42, 5.7, 3.6], [6.01, 6.89, 9.51], [4.78, 3.44, 5.99], [1.05, 0.87, 2.23], [10.4, 1.23, 4.45], [5.21, 0.75, 4.79], [9.65, 2.84, 2.6], [3.47, 7.63, 8.18], [10.24, 6.63, 4.39], [4.66, 9.31, 10.52], [8.16, 5.85, 8.15], [0.76, 8.47, 10.06], [7.61, 1.68, 3.62], [6.62, 0.74, 0.66], [5.05, 3.36, 8.96], [2.31, 2.38, 7.3], [2.66, 8.67, 1.96], [2.9, 3.42, 2.54], [2.8, 6.15, 3.11], [2.74, 6.71, 0.21], [4.72, 8.3, 3.83], [2.07, 4.91, 5.34], [7.22, 10.08, 5.45], [7.09, 7.15, 5.24], [7.17, 5.91, 1.7], [4.22, 6.27, 5.81], [0.74, 4.62, 2.91]], "Zr": [[3.88, 4.53, 4.41], [7.45, 7.81, 8.45]]}}, "density": {"method": "The volume that VASP's r²SCAN+rVV10 gave after the learned potential's quench.", "known_error": "It was 4% from the measured density (root mean square) in 45 oxide glasses and dense films.", "g_per_cm3": 6.29}, "thermal_conductivity": {"method": "Calculated by the harmonic theory of Allen and Feldman, in r²SCAN+rVV10 without spin, by our plane-wave PAW DFT code. That relaxed the cell's atoms again at its volume, to 0.003 eV/Å, and found its force constants by perturbation theory, at 500 eV and Γ. They were interpolated to 4×4×4 wavevectors, with the long-ranged forces of the Born charges. A mode's diffusivity sums its couplings to the others by the heat flux, and we gave that sum's delta function a Gaussian's standard deviation of 1.2 meV, which is four spacings of the lower half of the modes. The modes have Bose–Einstein statistics, and the structure is frozen at every temperature. Anharmonicity, the long free paths of sound waves, any electrons' heat and a film's interfaces are left out.", "known_error": "It usually reads low, and it failed its check on films. For about 55 bulk oxide glasses at room temperature, it gave a median 0.8 of the measured value, and 0.65 to 1.1 for eight in ten. About a quarter of those were measured as diffusivities, which we multiplied by our own heat capacities. For 19 oxide and nitride films the median was 0.8 too, but that range was 0.5 to 1.6, and it predicted the changes between one laboratory's films no better than assuming none. In–Zn and In–Ga–Zn oxides read 0.45 to 0.75, and no oxide of Hf or Zr could be checked. Other temperatures are nearly unchecked, and the cold values can be much lower still, as Si₃N₄'s was at 100 K.", "at_300_k_w_per_m_k": 0.814, "along_x_y_and_z_at_300_k_w_per_m_k": [0.854, 0.833, 0.757], "by_temperature_w_per_m_k": {"100 K": 0.37, "150 K": 0.532, "200 K": 0.657, "250 K": 0.748, "300 K": 0.814, "400 K": 0.897, "500 K": 0.944, "600 K": 0.972}}, "dielectric_response": {"method": "Perturbation theory in r²SCAN+rVV10 by our DFT code, on a shifted 2×2×2 mesh, with the ions' part from the harmonic modes at Γ. One soft mode can dominate that part in a cell.", "known_error": "These weren't themselves checked against measurements. In 356 oxide cells both constants were a median 2% above those of a method in VASP, whose static constant erred by about 25% against measured oxides. That one was 1.6 to 1.8 times too high for five of nine films with much La or Zr, and only 0.4 to 0.6 of the four highest measured constants, those of Nb₂O₅, SrTa₂O₆, LaLuO₃ and a bismuth borate.", "electronic_dielectric_constant": 3.91, "static_dielectric_constant": 19.6, "mean_born_charges_e": {"Al": 2.87, "Hf": 4.76, "La": 4.12, "O": -2.31, "Zr": 4.85}}, "run_times": ["r²SCAN+rVV10 relaxation, perturbation theory with a field and Allen–Feldman sums in our DFT code (98 atoms): 545 s on 16 vCPUs (AMD EPYC)."]}